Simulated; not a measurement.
{"formula": "MnCu6Au5", "space_group": "Immm", "property": "Bader charges", "method": {"name": "r²SCAN, with Bader's analysis of the density", "program": "our DFT code", "known_error": "In our tests on over 100 crystals, our DFT code's and VASP's mean charges of an element differed by 0.01 e in the median, and by about 0.3 e at most, in perchlorates, where our DFT code's match a calculation with all the electrons."}, "notes": ["Sites are numbered by element in the order of the structure's list, and are given only where an element's atoms differ by 0.05 e or more.", "A Bader charge is not an oxidation state: in a salt it's usually smaller, and in an alloy it also counts how the atoms share the space.", "Our own script averages the atoms' charges, and gives any maximum of the density on a bond between two like atoms of a non-metal or metalloid to those atoms.", "Electrons between the atoms, as in an electride, count as an atom's unless the density has a maximum there.", "The values leave out spin–orbit coupling.", "The remaining notes are on the crystal's structure and ground state.", "r²SCAN can give a metal moments that are too large, or that the real one lacks, and can choose the wrong order."], "caution": "The crystal's structure or ground state is in some doubt; see the notes after the results.", "structure": {"cell": {"a": 3.94, "b": 7.298, "c": 11.975}, "sites": [["Mn", "2a", 0, 0, 0], ["Cu", "4h", 0, 0.2464, 0.5], ["Cu", "8l", 0, 0.251, 0.1664], ["Au", "2d", 0.5, 0, 0.5], ["Au", "4i", 0, 0, 0.33], ["Au", "4j", 0.5, 0, 0.1578]], "relaxed_in": "r²SCAN", "starting_structure": "a calculated one from the Alexandria database"}, "values": {"mean_charges_e": {"Mn": 0.89, "Cu": 0.25, "Au": -0.47}, "charges_of_unlike_sites_e": {"Cu1": 0.2, "Cu2": 0.27, "Au1": -0.39, "Au2": -0.37, "Au3": -0.61}, "mean_basin_volumes_Å3": {"Mn": 11.3, "Cu": 11.5, "Au": 18.4}}, "ground_state": {"method": "r²SCAN", "program": "our DFT code", "energy_above_hull_meV_per_atom": 33, "magnetic_order": "ferromagnetic", "kind_of_order_is_decided_in_this_method": false}, "notes_on_the_results": {"notes": ["The remaining notes are on the crystal's structure and ground state.", "The magnetic order is undecided, since the lowest states are too close to rank with confidence."]}, "run_times": {"this_property": ["Our DFT code, r²SCAN single point with Bader charges (12 atoms, 540 k-points, spin-polarised): 79 s on 16 vCPUs (Intel Xeon)."]}}